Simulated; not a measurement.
{"formula": "HfTiFeRu", "space_group": "P4mm", "property": "plasma frequency and Fermi velocity", "method": {"name": "r²SCAN", "program": "The DFT code and BoltzTraP2 26.3.1", "known_error": "In our tests on 28 metals, its plasma frequencies missed the measured ones by 13% in the median and were mostly too high, most of all in the magnets Fe and FeSn, at 1.7 and 2.6 times the measured."}, "notes": ["BoltzTraP2 interpolated the bands from 1088 irreducible k-points. The sums over the Fermi surface are at 300 K, without spin–orbit coupling. The plasma frequency is Drude's, unscreened. All electrons are taken to have one mean free path λ, which isn't calculated. Correlations that make electrons heavier are left out.", "These are the figures of the magnetic order that is given, and can change much with that order.", "The remaining notes are on the crystal's structure and ground state.", "r²SCAN puts the magnetic metals Cr, Fe and Co too low in energy beside many of their compounds, so one that has been made can seem unstable, most of all where that element is among its competing phases.", "r²SCAN can give a metal moments that are too large, or that the real one lacks, and can choose the wrong order."], "values": {"plasma_frequency_eV": 3.6, "rms_fermi_velocity_1e5_m_per_s": 5.38, "resistivity_times_mean_free_path_1e-16_ohm_m2": 21.3, "lowest_plasma_frequency_eV": 3.1, "highest_plasma_frequency_eV": 3.82, "resistivity_times_mean_free_path_along_best_axis_1e-16_ohm_m2": 18.7, "resistivity_times_mean_free_path_along_worst_axis_1e-16_ohm_m2": 29.2}, "structure": {"cell": {"a": 3.116, "c": 6.181}, "sites": [["Hf", "1a", 0, 0, 0], ["Ti", "1a", 0, 0, 0.4864], ["Fe", "1b", 0.5, 0.5, 0.2544], ["Ru", "1b", 0.5, 0.5, 0.7304]], "relaxed_in": "r²SCAN", "starting_structure": "a calculated one from the Alexandria database"}, "ground_state": {"method": "r²SCAN", "program": "dft", "energy_above_hull_meV_per_atom": 67, "magnetic_order": "antiferromagnetic"}, "notes_on_the_results": {"notes": ["The plasma frequency is 3.82 eV in the ab plane and 3.10 along c, with a root mean square of 3.60. On their own k-mesh, these sums have 0.26 states per eV and atom at the Fermi level.", "The resistivity times λ is 18.7 × 10⁻¹⁶ Ω m² in the ab plane and 29.2 along c, with a harmonic mean of 21.3."]}, "run_times": {"this_property": ["r²SCAN single point with band energies, 8 runs (8 atoms, 1,800 k-points, spin-polarised): from 21 s (bands at 84 k-points) to 67 s (bands at 544 k-points) on 16 vCPUs (AMD EPYC), summing to 6.2 min.", "BoltzTraP2, band interpolation and Boltzmann transport, 4 runs (8 atoms): from 6 s (10 bands, 84 irreducible k-points) to 12 s (12 bands, 1,088 irreducible k-points) on 4 vCPUs (AMD EPYC), summing to 32 s.", "Together these used 1.7 vCPU-hours."]}}